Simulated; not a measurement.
{"formula": "V5SiC2", "space_group": "I4/mcm", "property": "dilute substitutional solute", "of": {"solute": "B", "on_the_site_of": "C"}, "method": {"name": "r²SCAN supercell, relaxed in a fixed cell and corrected for its strain", "program": "dft", "known_error": "In pure non-magnetic metals, plain r²SCAN missed 22 measured heats of solution by 0.13 eV on average and up to 0.5, 32 changes of volume by 0.6 Å³ and up to 3.8, with transition metals' the worst, and 18 bindings with a vacancy by 0.07 eV and up to 0.2, and all three heats at saturation were 0.3 to 0.7 eV too high; no compound was checked."}, "notes": ["One atom of B took the place of one of C in a supercell of 80 atoms that repeats every 10.4 Å, and the atoms were relaxed in the fixed cell."], "values": {"replaces": "C", "heat_of_solution_from_its_element_eV": -1.89, "chemical_potential_of_the_replaced_atom_for_that_heat_from_its_element_eV": -1.24, "heat_of_solution_at_saturation_eV": -0.12, "change_of_volume_Å3_per_solute_atom": 1.1}, "structure": {"cell": {"a": 5.7, "c": 10.436}, "sites": [["V", "4c", 0, 0, 0], ["V", "16l", 0.1565, 0.6565, 0.1333], ["Si", "4a", 0, 0, 0.25], ["C", "8h", 0.3537, 0.8537, 0]], "relaxed_in": "r²SCAN", "starting_structure": "a calculated one from the Open Quantum Materials Database"}, "ground_state": {"method": "r²SCAN", "program": "dft", "energy_above_hull_meV_per_atom": 16, "magnetic_order": "none"}, "notes_on_the_results": {"notes": ["Its heat of solution on C is −1.89 eV, counted from α-rhombohedral B (space group R-3m), so dissolving it gives off heat. That is for the growth of the host that favours the solute most, with a chemical potential, counted from the element at 0 K, of −1.24 eV for C, in equilibrium with solid V₃SiC (structure by analogy), solid V₂C (structure by analogy) and solid V₁₀Si₆C (structure by analogy). At saturation the heat on C is −0.12 eV, with chemical potentials, counted from the elements at 0 K, of −1.59 eV for B and −1.06 eV for C, in equilibrium with solid V₃SiC (structure by analogy), solid V₂C (structure by analogy) and solid V₅SiB₂ from the Materials Project. That heat depends on how stable solid V₃SiC and solid V₂C really are, for which only a predicted structure was used. With little or no cost even then, it may dissolve far beyond the dilute limit, or form a compound that isn't listed. The other elements' sites weren't calculated, and may be cheaper.", "Relaxing moves the nearest atoms: 8 V by 0.04 Å outwards on average; 1 C by 0.25 Å inwards. The B ends 0.22 Å off the site, and as nearest neighbours has 1 C at 1.89 Å and 8 V at 2.19 to 2.29 Å. By the cell's stress and the host's bulk modulus, each atom of B would swell the crystal by 1.1 Å³, or 10% of a mean atom's volume. This state has no moments, and no run started with one on the solute.", "No site between the atoms was calculated. The cell was relaxed again after the B had been pushed 0.3 Å off its place, so that no symmetry could hold it. That gained no more than 0.02 eV. A lower form may still have been missed. Zero-point motion and the entropy of vibrations are left out."]}, "run_times": {"this_property": ["Choice of a supercell: 2 s on 16 vCPUs (AMD EPYC).", "r²SCAN single point, 3 runs (16 atoms, 960 k-points): 2.6 to 3.6 min each on 4 vCPUs (AMD EPYC), summing to 9.7 min.", "r²SCAN single point, 2 runs (80 atoms): 1.9 min (3×3×3 k-mesh, spin-polarised) and 4.5 min (192 k-points) on 16 vCPUs (Intel Xeon).", "r²SCAN relaxation in a fixed cell, 3 runs (80 atoms, 3×3×3 k-mesh): from 46 s (4 steps) to 2.8 min (6 steps) on 16 vCPUs, summing to 5.4 min.", "Together these used 3.8 vCPU-hours.", "Its runs, timed or not, include those on the perfect crystal, but not any shared ones behind its elements' energies and its competing phases."]}}